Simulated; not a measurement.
{"material": "amorphous SiO₂/largely crystalline HfO₂ with an oxide layer of 50% Ce and 50% In", "family": "dipole layers between amorphous silica and largely crystalline hafnia", "design": {"dopant": "Ce", "codopant": "In", "share": 50}, "added_cations_1e14_per_cm2": {"Ce": 3.63, "In": 3.63}, "method": "Learned potentials made this structure. NEP89 quenched the two films, and PET-MAD relaxed them, and then, with every mass set to 25 u, melted the middle of the stack at 5000 K, held it at 3200 K for 4.5 ps, cooled it to 1400 K in 9 ps and then to 100 K, and relaxed it. r²SCAN at 500 eV (PAW, Γ point, dipole correction) then relaxed it for up to 12 steps, towards 0.12 eV/Å. Atoms tagged 0 stayed where the potentials put them, and those tagged 2 moved as one body. The undoped stacks' and crystalline oxides' values were calculated beforehand in the DFT code, with the same PAW files. A threshold shift is the vacuum step of a blank, which is the same stack with a layer of HfO₂, less this stack's.", "check_against_measurements": "This method missed its check: for six elements, differences between mean shifts were 0.32 V off, where 0.25 was allowed and predicting no change gives 0.44. That supports a large change's direction, and not its size. The other quantities are unchecked. No measured shift was compared for Ce. No measured shift was compared for In.", "limits": "There is no silicon channel, gate metal or fixed charge, and the layer was put at the interface by hand. The potentials have no explicit long-range electrostatics. PET-MAD's energies favour large dipoles more than r²SCAN's do, so it probably exaggerates differences between layers. The slab's free faces can set its gap. The melt's height is fixed by an assumed volume for each oxide, which the added thickness mostly repeats.", "note": "This is one small glass. Its step scatters from glass to glass by 0.6 to 1.2 V, depending on the layer, so only the mean of many is a prediction. A state's shares are as the DFT code divides it among the atoms, and another division would give other shares.", "zero_of_the_shifts": "The blank only adds HfO₂ to HfO₂, which should shift nothing, yet its vacuum step lies 0.26 ± 0.05 V from that of the stack with no layer, for an unknown cause. So the zero of these shifts is unsure by about that much, and those from the blank were mostly more negative than the measured ones.", "threshold_shift_of_all_cells_V": {"mean": -0.339, "standard_error": 0.061, "cells": 121, "mean_from_the_stack_with_no_layer": -0.083}, "r2SCAN": {"vacuum_step_hafnia_less_silica_eV": -0.897, "slab_gap_eV": 0.813, "highest_filled_state_shares": {"O": 0.95, "Si": 0.0, "Hf": 0.05, "In": 0.0, "Ce": 0.0}, "lowest_empty_state_shares": {"O": 0.03, "Si": 0.0, "Hf": 0.0, "In": 0.0, "Ce": 0.96}, "threshold_shift_V": -0.932, "largest_force_left_eV_per_angstrom": 0.187, "dopants": {"Ce": {"effective_coordination_number": 4.38, "oxygen_bond_angstrom": 2.206, "share_of_its_oxygens_on_Si": 0.38, "share_of_its_oxygens_on_Hf": 0.81}, "In": {"effective_coordination_number": 4.15, "oxygen_bond_angstrom": 2.065, "share_of_its_oxygens_on_Si": 0.69, "share_of_its_oxygens_on_Hf": 0.31}}, "Si_O_Si_bridges": 37, "oxygens_on_one_Si": 22, "O_O_bonds": 0}, "structure_from_the_learned_potentials": {"cell_angstrom": [10.5, 10.5, 29.0], "elements": "O O Si O O Si O O O O Si Si O Si O O Si Si Si O Si O O O Si Si O O O O Si Si O O O O Si O O O O O Si O Si Si O Si O O O O Si O O O O O O O O Si O Si Si Si O O Si O O O O O Hf O O O O O O Hf Hf Hf Hf O Hf Hf O O O O O O O Hf O Hf O O O O O O Hf O Hf Hf O O Hf O Hf O O O O O Hf Hf Hf O O Hf O O O Hf O O O Hf Hf O O Hf O O O O Hf Hf O O O O In Ce In O O In O O O O O O Ce O Ce Ce In O O O", "tags": "1001110011011110011100101001010001101000000101000011000101100111111101012112212121111221111122222121122112221122212211111111222211122122121122221111111111111111111111", "positions_angstrom": [[0.32, 3.02, 11.173], [4.109, 6.675, 7.267], [1.584, 4.051, 7.79], [7.021, 6.49, 18.955], [6.483, 6.331, 11.222], [1.848, 3.132, 10.626], [2.352, 7.379, 5.514], [8.678, 5.124, 7.407], [4.988, 0.168, 14.104], [8.776, 3.24, 9.46], [1.629, 8.667, 6.234], [9.044, 4.882, 12.8], [1.245, 7.672, 12.634], [1.18, 8.759, 9.357], [3.602, 2.407, 15.156], [1.655, 8.47, 7.861], [7.398, 9.168, 8.323], [10.466, 6.364, 18.99], [10.414, 2.859, 14.639], [7.054, 8.416, 13.75], [3.836, 0.393, 6.092], [2.869, 3.189, 7.322], [2.576, 9.605, 14.812], [0.127, 3.354, 7.626], [8.145, 8.606, 15.011], [7.943, 5.652, 6.043], [7.91, 9.407, 5.223], [0.565, 7.468, 10.144], [6.96, 10.434, 7.403], [2.525, 9.152, 10.202], [5.672, 6.67, 7.687], [6.789, 10.482, 5.782], [5.194, 10.15, 5.542], [0.066, 9.966, 9.463], [9.524, 8.932, 11.656], [5.534, 3.272, 6.448], [10.424, 7.524, 11.669], [0.074, 8.82, 5.746], [6.182, 8.06, 8.383], [6.534, 6.389, 6.356], [7.602, 4.289, 5.171], [2.514, 9.981, 5.84], [3.943, 3.288, 6.093], [5.202, 10.461, 10.806], [9.007, 8.393, 5.949], [9.314, 10.068, 10.488], [3.984, 0.674, 7.698], [2.973, 6.073, 6.261], [8.116, 2.613, 7.074], [3.692, 1.853, 5.338], [9.01, 1.068, 11.064], [1.8, 4.218, 9.407], [9.042, 3.619, 7.922], [3.614, 4.779, 5.439], [7.008, 1.477, 5.138], [3.987, 6.345, 10.311], [8.846, 6.849, 5.396], [2.286, 1.68, 10.182], [7.94, 5.438, 13.843], [8.65, 8.45, 7.548], [5.913, 5.393, 8.655], [4.949, 1.8, 14.46], [2.782, 3.655, 11.856], [9.283, 2.709, 10.891], [4.363, 3.747, 12.235], [5.42, 5.564, 10.264], [8.46, 3.629, 11.942], [5.199, 4.047, 10.87], [7.038, 2.917, 5.908], [7.879, 9.636, 9.804], [1.665, 5.462, 7.012], [4.469, 4.956, 13.332], [0.448, 6.026, 23.856], [6.799, 9.371, 19.523], [5.984, 6.78, 17.097], [8.088, 7.767, 21.847], [5.368, 0.771, 22.042], [8.936, 0.388, 17.931], [8.133, 2.515, 23.801], [4.117, 9.619, 20.173], [0.443, 2.526, 23.861], [4.373, 8.679, 14.799], [3.065, 7.766, 19.697], [0.231, 2.738, 18.02], [7.822, 1.441, 16.337], [0.441, 9.528, 23.862], [6.841, 4.266, 23.428], [8.124, 7.897, 19.786], [7.788, 7.539, 16.207], [5.317, 6.736, 15.154], [0.807, 1.246, 19.358], [7.331, 5.131, 16.932], [8.089, 4.264, 21.843], [8.133, 9.512, 23.807], [5.368, 4.271, 22.038], [1.59, 7.777, 23.433], [0.118, 0.774, 22.045], [2.695, 0.712, 19.713], [2.838, 7.782, 21.846], [3.957, 2.272, 20.216], [6.201, 2.097, 15.393], [8.088, 0.763, 21.849], [5.368, 7.774, 22.04], [6.512, 0.993, 18.128], [1.043, 8.045, 14.997], [0.116, 7.776, 22.046], [4.253, 2.522, 22.328], [6.839, 7.767, 23.432], [1.698, 9.31, 19.468], [4.347, 5.297, 17.121], [1.588, 0.776, 23.436], [8.138, 6.011, 23.802], [9.504, 2.521, 22.33], [8.884, 2.596, 19.936], [5.692, 2.52, 23.856], [2.884, 9.528, 23.806], [8.633, 3.025, 17.463], [2.918, 7.145, 14.792], [7.841, 4.316, 18.93], [5.194, 9.898, 18.24], [0.176, 9.885, 18.264], [9.586, 8.074, 14.457], [8.079, 10.166, 15.37], [7.946, 0.735, 19.614], [2.839, 4.274, 21.842], [2.889, 6.026, 23.797], [2.886, 2.529, 23.804], [9.506, 6.02, 22.33], [0.821, 8.93, 16.681], [10.007, 5.037, 18.14], [1.533, 6.505, 19.209], [9.502, 9.523, 22.333], [6.837, 0.766, 23.433], [9.31, 9.668, 20.169], [5.695, 6.02, 23.852], [4.256, 6.023, 22.324], [9.406, 6.108, 20.242], [0.118, 4.271, 22.044], [9.753, 7.758, 18.453], [0.684, 1.061, 16.944], [1.593, 4.274, 23.431], [4.251, 9.524, 22.331], [5.691, 9.519, 23.859], [2.839, 0.78, 21.849], [4.095, 6.08, 20.259], [4.657, 8.263, 12.78], [6.156, 6.391, 13.257], [3.196, 5.133, 15.448], [2.114, 0.992, 15.516], [9.618, 6.15, 11.925], [0.476, 3.534, 16.039], [3.634, 0.376, 9.592], [5.514, 9.043, 16.423], [8.917, 2.342, 14.897], [5.022, 2.407, 12.913], [0.745, 6.192, 15.741], [4.481, 7.831, 18.262], [3.55, 0.47, 17.904], [3.882, 4.17, 19.241], [2.058, 3.516, 18.36], [9.209, 5.452, 15.962], [6.316, 10.004, 12.326], [3.098, 7.612, 11.582], [10.226, 4.303, 13.768], [0.923, 1.806, 14.019], [6.045, 3.782, 19.149]]}, "structure_after_r2SCAN": {"cell_angstrom": [10.5, 10.5, 29.0], "elements": "O O Si O O Si O O O O Si Si O Si O O Si Si Si O Si O O O Si Si O O O O Si Si O O O O Si O O O O O Si O Si Si O Si O O O O Si O O O O O O O O Si O Si Si Si O O Si O O O O O Hf O O O O O O Hf Hf Hf Hf O Hf Hf O O O O O O O Hf O Hf O O O O O O Hf O Hf Hf O O Hf O Hf O O O O O Hf Hf Hf O O Hf O O O Hf O O O Hf Hf O O Hf O O O O Hf Hf O O O O In Ce In O O In O O O O O O Ce O Ce Ce In O O O", "tags": "1001110011011110011100101001010001101000000101000011000101100111111101012112212121111221111122222121122112221122212211111111222211122122121122221111111111111111111111", "positions_angstrom": [[0.29, 3.068, 11.131], [4.109, 6.675, 7.267], [1.584, 4.051, 7.79], [7.068, 6.676, 18.867], [6.487, 6.333, 11.2], [1.827, 3.148, 10.613], [2.352, 7.379, 5.514], [8.678, 5.124, 7.407], [5.042, 0.167, 13.96], [8.741, 3.257, 9.447], [1.629, 8.667, 6.234], [9.004, 4.966, 12.691], [1.257, 7.626, 12.614], [1.178, 8.789, 9.346], [3.595, 2.273, 15.096], [1.655, 8.47, 7.861], [7.398, 9.168, 8.323], [10.51, 6.565, 18.847], [10.443, 3.006, 14.412], [7.165, 8.548, 13.652], [3.836, 0.393, 6.092], [2.869, 3.189, 7.322], [2.551, 9.612, 14.478], [0.127, 3.354, 7.626], [8.23, 8.718, 14.942], [7.943, 5.652, 6.043], [7.91, 9.407, 5.223], [0.558, 7.498, 10.118], [6.96, 10.434, 7.403], [2.507, 9.183, 10.213], [5.672, 6.67, 7.687], [6.789, 10.482, 5.782], [5.194, 10.15, 5.542], [0.061, 9.997, 9.417], [9.583, 9.0, 11.65], [5.534, 3.272, 6.448], [10.427, 7.565, 11.639], [0.074, 8.82, 5.746], [6.182, 8.06, 8.383], [6.534, 6.389, 6.356], [7.602, 4.289, 5.171], [2.514, 9.981, 5.84], [3.943, 3.288, 6.093], [5.224, 10.405, 10.711], [9.007, 8.393, 5.949], [9.334, 10.102, 10.464], [3.984, 0.674, 7.698], [2.973, 6.073, 6.261], [8.116, 2.613, 7.074], [3.692, 1.853, 5.338], [9.002, 1.097, 11.032], [1.81, 4.238, 9.398], [9.042, 3.619, 7.922], [3.614, 4.779, 5.439], [7.008, 1.477, 5.138], [4.007, 6.4, 10.235], [8.846, 6.849, 5.396], [2.23, 1.686, 10.159], [7.926, 5.493, 13.777], [8.65, 8.45, 7.548], [5.913, 5.393, 8.655], [4.964, 1.791, 14.376], [2.74, 3.659, 11.852], [9.261, 2.735, 10.869], [4.315, 3.81, 12.232], [5.416, 5.575, 10.244], [8.428, 3.66, 11.912], [5.144, 4.077, 10.852], [7.038, 2.917, 5.908], [7.895, 9.629, 9.806], [1.665, 5.462, 7.012], [4.399, 5.032, 13.293], [0.457, 6.237, 23.743], [6.841, 9.567, 19.421], [5.989, 6.931, 17.033], [8.098, 7.978, 21.734], [5.377, 0.983, 21.929], [8.996, 0.563, 17.841], [8.142, 2.726, 23.688], [4.155, 9.801, 20.068], [0.452, 2.737, 23.748], [4.385, 8.707, 14.762], [3.095, 7.982, 19.596], [0.411, 2.97, 17.748], [7.91, 1.565, 16.252], [0.45, 9.74, 23.749], [6.85, 4.478, 23.316], [8.158, 8.104, 19.677], [7.841, 7.671, 16.143], [5.482, 6.946, 15.085], [0.951, 1.613, 19.16], [7.375, 5.248, 16.898], [8.098, 4.476, 21.73], [8.142, 9.723, 23.694], [5.377, 4.483, 21.926], [1.6, 7.988, 23.32], [0.127, 0.985, 21.932], [2.751, 0.893, 19.627], [2.847, 7.994, 21.733], [3.952, 2.513, 20.08], [6.251, 2.081, 15.276], [8.097, 0.975, 21.736], [5.377, 7.986, 21.928], [6.592, 1.184, 18.007], [1.112, 8.092, 14.909], [0.125, 7.988, 21.933], [4.262, 2.733, 22.215], [6.848, 7.978, 23.319], [1.716, 9.546, 19.347], [4.42, 5.455, 17.102], [1.598, 0.988, 23.323], [8.147, 6.222, 23.689], [9.513, 2.732, 22.217], [8.882, 2.776, 19.914], [5.701, 2.731, 23.743], [2.893, 9.739, 23.693], [8.821, 3.184, 17.379], [2.972, 7.174, 15.087], [8.03, 4.474, 18.952], [5.249, 10.095, 18.133], [0.225, 10.067, 18.103], [9.64, 8.097, 14.393], [8.23, 10.28, 15.314], [7.994, 0.925, 19.524], [2.848, 4.486, 21.73], [2.898, 6.238, 23.684], [2.895, 2.741, 23.692], [9.515, 6.232, 22.217], [0.883, 9.142, 16.506], [10.091, 5.207, 18.015], [1.579, 6.722, 19.05], [9.511, 9.735, 22.22], [6.846, 0.978, 23.32], [9.357, 9.866, 20.055], [5.704, 6.231, 23.74], [4.265, 6.234, 22.211], [9.45, 6.273, 20.097], [0.127, 4.482, 21.932], [9.803, 7.96, 18.325], [0.712, 1.234, 16.746], [1.602, 4.485, 23.318], [4.26, 9.735, 22.218], [5.7, 9.731, 23.746], [2.848, 0.992, 21.736], [4.128, 6.296, 20.14], [4.684, 8.268, 12.734], [6.071, 6.346, 13.215], [2.707, 5.079, 15.854], [2.008, 0.958, 15.198], [9.541, 6.235, 11.817], [0.66, 3.672, 15.758], [3.603, 0.408, 9.589], [5.526, 9.245, 16.328], [8.952, 2.579, 14.825], [5.001, 2.462, 12.869], [0.725, 6.286, 15.786], [4.506, 8.025, 18.16], [3.628, 0.68, 17.852], [4.14, 4.396, 19.155], [2.235, 3.993, 17.769], [9.112, 5.554, 15.843], [6.297, 9.927, 12.242], [3.108, 7.604, 11.539], [10.268, 4.456, 13.593], [0.849, 1.879, 13.757], [6.221, 3.916, 19.099]]}, "run_times": ["melt and quench of 2 cells with the learned potential PET-MAD, 64 runs (166 atoms): 2,064 to 6,425 s each on 4 vCPUs (AMD EPYC, Intel Xeon).", "r²SCAN relaxation, 127 runs (166 atoms): 439 to 4,465 s each on 16 vCPUs (AMD EPYC, Intel Xeon).", "HSE06 single point, 4 runs (166 atoms): 802 to 1,595 s each on 16 vCPUs (AMD EPYC, Intel Xeon).", "r²SCAN relaxation, with no result as it passed its time limit: 21,604 s on 16 vCPUs (AMD EPYC)."]}